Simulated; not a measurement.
{"formula": "Ag2GaAlSe4", "space_group": "I-4", "property": "surface energy and band edges", "of": {"face": "(1 1 0)", "terminations": ["Se, with AgAl at 0.14 Å beneath it as cut", "Se, with AgGa at 0.15 Å beneath it as cut"]}, "method": {"name": "r²SCAN+rVV10 on a slab, with HSE06 for the band edges that are marked so", "program": "dft", "known_error": "In our tests on ten faces, ionisation energies were on average 0.4 eV off in HSE06 and 0.8 in r²SCAN, and up to 1.1 and 1.7 too low (MgO), and seven faces' affinities 0.3 and 0.4 eV off on average, and up to 0.9 and 1.2; the surface energy is untested."}, "notes": ["The cut breaks 4.3 Ag–Se (2.64 Å), 2.2 Al–Se (2.39 Å) and 2.2 Ga–Se (2.41 Å) bonds per nm², for the two new faces together.", "The slab's two sides differ, so its energy and stress are their means, and any pair of numbers is in the order of the terminations.", "The slab is bare and stoichiometric. A learned potential (PET-OMat) chose its cut and starting positions, from which r²SCAN+rVV10 relaxed it, with its middle held. A reconstruction may have been missed.", "The remaining notes are on the crystal's structure and ground state.", "r²SCAN+rVV10 puts Cu's and Ag's filled d levels too high, so such a compound's gap is typically 0.6 to 1.1 eV too narrow, and can close."], "structure": {"cell": {"a": 5.985, "c": 10.886}, "sites": [["Ag", "2a", 0, 0, 0], ["Ag", "2c", 0, 0.5, 0.25], ["Ga", "2b", 0, 0, 0.5], ["Al", "2d", 0, 0.5, 0.75], ["Se", "8g", 0.2163, 0.2509, 0.6259]], "relaxed_in": "r²SCAN+rVV10", "starting_structure": "a calculated one from the Open Quantum Materials Database", "slab": {"atoms": 40, "thickness_A": 21.2, "surface_cell": {"a": 6.89, "b": 6.89, "gamma": 104.3}}}, "values": {"mean_surface_energy_J_per_m2": 0.51, "ionisation_energy_eV": [5.84, 5.81], "electron_affinity_eV": [4.55, 4.51], "ionisation_energy_hse06_eV": [6.21, 6.17], "electron_affinity_hse06_eV": [4.33, 4.29], "mean_tensile_surface_stress_averaged_over_directions_N_per_m": 0.8, "outer_atoms_move_out_from_slab_middle_A": [{"Se": 0.43}, {"Se": 0.42}]}, "ground_state": {"method": "r²SCAN+rVV10", "program": "dft", "energy_above_hull_meV_per_atom": 1, "magnetic_order": "none"}, "run_times": {"this_property": ["The learned potential PET-OMat, first guess at the structure, which DFT may not use (8 atoms): 8 s on 4 vCPUs (AMD EPYC).", "The learned potential PET-OMat, screening and relaxations of candidate slabs, 3 runs (at most 128 atoms): from 72 s (1 face) to 8.1 min (14 faces) on 16 vCPUs, summing to 11 min.", "r²SCAN+rVV10 single point, 17 runs: from 7 s (16 atoms, 48 k-points) to 13 min (144 atoms, 20 k-points, cell with vacuum) on 16 vCPUs (AMD EPYC), summing to 25 min.", "r²SCAN+rVV10 single point, 6 runs: from 11 s (8 atoms, 54 k-points) to 32 s (24 atoms, 6 k-points, cell with vacuum) on 4 vCPUs (AMD EPYC), summing to 2.1 min.", "r²SCAN+rVV10 relaxation in a fixed cell, 8 runs (cell with vacuum): from 18 s (24 atoms, 9 k-points, 4 steps) to 83 s (72 atoms, 3 k-points, 8 steps) on 16 vCPUs (AMD EPYC), summing to 5.6 min.", "r²SCAN+rVV10 single point with band energies, 4 runs (cell with vacuum): from 58 s (32 atoms, 12 k-points, bands at 29 k-points) to 3.7 min (72 atoms, 8 k-points, bands at 22 k-points) on 16 vCPUs (AMD EPYC), summing to 7.1 min.", "r²SCAN+rVV10 single point with band energies, 2 runs (8 atoms, bands at 1 k-point): 7 s (32 k-points) and 9 s (75 k-points) on 4 vCPUs (AMD EPYC).", "HSE06 single point with band energies (8 atoms, 75 k-points, bands at 2 k-points): 35 s on 16 vCPUs (AMD EPYC).", "HSE06 single point, 4 runs (cell with vacuum): from 4.5 min (24 atoms, 4 k-points) to 19 min (48 atoms, 3 k-points) on 16 vCPUs (AMD EPYC), summing to 38 min.", "Together these used 23 vCPU-hours.", "These runs were for 5 cuts of its faces together."]}}